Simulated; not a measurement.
{"material": "TiIrSi", "space_group": "Pnma (62)", "method": "Plane-wave PAW DFT in our DFT code, on a perfect, fully ordered crystal, which may really be disordered, or stable only at another pressure or temperature. The main method, r²SCAN, relaxed it at 0 K within its space group, and searched its primitive cell for a lower electronic or magnetic state. Its Fermi surface is in r²SCAN, PBEsol, LAK (the meta-GGA of Lebeda, Aschebrock and Kümmel), HSE06 and r²SCAN with spin–orbit coupling, all from that structure and any moments, with no further search. Spin–orbit coupling is left out unless it's named. The interpolated bands were cut into sheets at a row of energies, for a thermal mean at 295 K, and Chambers's formula was summed over the electrons' semiclassical orbits on them, without magnetic breakdown. Except in any section on phonons, the scattering isn't calculated. Every state is assumed to have either the same mean free path λ or the same relaxation time, whose size then cancels from the weak-field Hall coefficient.", "definitions": "The Hall tensor R is that of E = (R B) × J, and is negative for electrons. Its mean is a third of its trace. The Hall density is 1/|eR|, from that mean, and counts the carriers only for a single round pocket. ρλ is the resistivity times an equal path, and its mean is that of the mean conductivity. The Hall mobility is the size of the mean R over the mean resistivity, so in an anisotropic metal it mixes directions. It's left out where the anisotropy is extreme, or puts it above the mobility for every choice of axes. The ballistic conductance is per area of the named plane. x lies along a, y in the plane of a and b, and z at right angles to both.", "tests": "Our tests, as shares of a Hall tensor's largest component (or of 0.5e-10 m³/C, if that is more), for assumed scattering: in the main method, finer meshes and sheets moved about 4,000 metals' tensors at 0 K by a median 0.3%, about one in 100 by over 10%, and the worst by 56%. Our own sum over the triangles stands in for the orbits where the usual sheets failed, where ρλ differs over tenfold between directions, or where the tensors at 0 and 295 K lie very far apart. In PBEsol, VASP with BoltzTraP2 repeated 131 cells of up to 8 atoms within a median 2.5% for equal paths and 5% for equal times, though a tenth were over about 20% off, and the worst 73%. The finer settings moved the mean transverse magnetoresistance at 100 T nm by a median 0.3% of itself and up to 20%, where it's over 0.001%. HSE06's k-mesh is twice as coarse as the others', and neither it nor the phonons' meshes were tested.", "lab_check": "Our Hall coefficients missed their lab check, which was fixed beforehand for equal paths. In 15 nonmagnetic compounds at room temperature, two of them silicides and none an aluminide, the main method's differed from the measured ones by a median 59%, with one sign wrong, and 5 of 14 elements' signs were wrong too. For equal times the compounds' differed by 57%, with no sign wrong. With the phonons' own scattering they differed by 39%, with no sign wrong, in the 14 that gave a value. Most of the measurements are of films or were read off figures, and three doubtful ones were left out. Other studies of three of our worst misses, which we looked for only afterwards, differ from those used by up to tenfold and lie nearer to ours, so these figures may overstate our errors up to twofold.", "series": ["Crystals in Pnma with 4 Ir, 4 Si and 4 X in the primitive cell: Hall coefficients", "Crystals in Pnma with 4 Si, 4 Ti and 4 X in the primitive cell: Hall coefficients"], "doubts": ["Some of these results are doubtful; see the notes after them."], "with_the_phonons'_scattering": "Its phonons weren't calculated, so its stability is unchecked too.", "Hall_coefficient_at_295_K_for_assumed_scattering_1e-10_m3_C": {"r²SCAN": {"equal_mean_free_paths": {"field along a": -1.47, "field along b": 0.64, "field along c": -0.408, "mean": -0.414}, "equal_relaxation_times": {"field along a": -1.36, "field along b": -0.972, "field along c": -1.22, "mean": -1.19}}, "PBEsol": {"equal_mean_free_paths": {"field along a": -1.34, "field along b": 0.612, "field along c": -0.275, "mean": -0.335}, "equal_relaxation_times": {"field along a": -1.12, "field along b": -0.573, "field along c": -0.915, "mean": -0.87}}, "LAK": {"equal_mean_free_paths": {"field along a": -1.58, "field along b": 0.447, "field along c": -0.453, "mean": -0.528}, "equal_relaxation_times": {"field along a": -1.5, "field along b": -1.67, "field along c": -1.15, "mean": -1.44}}, "HSE06": {"equal_mean_free_paths": {"field along a": -1.33, "field along b": 0.008, "field along c": -0.888, "mean": -0.736}, "equal_relaxation_times": {"field along a": -0.729, "field along b": -1.98, "field along c": -1.5, "mean": -1.4}}, "r²SCAN with spin–orbit coupling": {"equal_mean_free_paths": {"field along a": -1.41, "field along b": -0.669, "field along c": -1.63, "mean": -1.24}, "equal_relaxation_times": {"field along a": -0.993, "field along b": -1.93, "field along c": -1.64, "mean": -1.52}}}, "its_mean_for_equal_paths": {"sign": "All 5 methods with a value have it negative, though they share that assumption.", "range_across_methods_1e-10_m3_C": 0.905, "as_percent_of_their_mean_size": 140.0}, "from_that_mean": {"r²SCAN": {"sign": "as of electrons", "Hall_density_1e22_per_cm3": 15.1, "Hall_density_per_atom": 2.18, "Hall_mobility_for_each_nm_of_path_cm2_V_s": 0.236}, "PBEsol": {"sign": "as of electrons", "Hall_density_1e22_per_cm3": 18.6, "Hall_density_per_atom": 2.7, "Hall_mobility_for_each_nm_of_path_cm2_V_s": 0.192}, "LAK": {"sign": "as of electrons", "Hall_density_1e22_per_cm3": 11.8, "Hall_density_per_atom": 1.71, "Hall_mobility_for_each_nm_of_path_cm2_V_s": 0.295}, "HSE06": {"sign": "as of electrons", "Hall_density_1e22_per_cm3": 8.48, "Hall_density_per_atom": 1.23, "Hall_mobility_for_each_nm_of_path_cm2_V_s": 0.403}, "r²SCAN with spin–orbit coupling": {"sign": "as of electrons", "Hall_density_1e22_per_cm3": 5.05, "Hall_density_per_atom": 0.731, "Hall_mobility_for_each_nm_of_path_cm2_V_s": 0.652}}, "by_band_in_r²SCAN_for_equal_paths": {"about": "The bands near the Fermi level, upwards in energy, but for those with next to no part. Two that a screw axis sticks together on a face of the zone count as one.", "bands": [{"percent_of_the_conductivity": 47.0, "part_of_the_mean_Hall_coefficient_1e-10_m3_C": 2.99}, {"percent_of_the_conductivity": 53.0, "part_of_the_mean_Hall_coefficient_1e-10_m3_C": -3.4}]}, "magnetoresistance": {"about": "The rise of the resistivity in a field, in % and to no finer than 0.001, for equal paths. It depends only on the field times the path. A mean is over fields and currents along x, y and z. These values have no lab check.", "transverse_mean": {"r²SCAN": {"100 T nm": 1.0, "1000 T nm": 38.0}, "PBEsol": {"100 T nm": 1.1, "1000 T nm": 40.0}, "LAK": {"100 T nm": 1.0, "1000 T nm": 38.0}, "HSE06": {"100 T nm": 0.83, "1000 T nm": 33.0}, "r²SCAN with spin–orbit coupling": {"100 T nm": 1.4, "1000 T nm": 48.0}}, "longitudinal_mean": {"r²SCAN": {"100 T nm": 0.68, "1000 T nm": 20.0}, "PBEsol": {"100 T nm": 0.7, "1000 T nm": 20.0}, "LAK": {"100 T nm": 0.69, "1000 T nm": 20.0}, "HSE06": {"100 T nm": 0.61, "1000 T nm": 20.0}, "r²SCAN with spin–orbit coupling": {"100 T nm": 0.55, "1000 T nm": 15.0}}, "in_r²SCAN_at_100_T_nm": {"field along x": {"current along x": 1.1, "current along y": 0.99, "current along z": 0.91}, "field along y": {"current along x": 1.5, "current along y": 0.61, "current along z": 0.76}, "field along z": {"current along x": 1.4, "current along y": 0.69, "current along z": 0.33}}}, "Fermi_surface": {"r²SCAN": {"rho_lambda_1e-16_ohm_m2": {"along a": 23.0, "along b": 16.8, "along c": 14.8, "mean": 17.6}, "mean_speed_1e5_m_s": 2.25, "ballistic_conductance_1e15_S_m2": {"(001)": 0.452, "(100)": 0.369, "(010)": 0.453, "(110)": 0.411, "(101)": 0.43, "(011)": 0.454, "(111)": 0.424}}, "PBEsol": {"rho_lambda_1e-16_ohm_m2": {"along a": 22.0, "along b": 17.6, "along c": 14.4, "mean": 17.5}, "mean_speed_1e5_m_s": 2.12, "ballistic_conductance_1e15_S_m2": {"(001)": 0.462, "(100)": 0.381, "(010)": 0.44, "(110)": 0.403, "(101)": 0.439, "(011)": 0.449, "(111)": 0.42}}, "LAK": {"rho_lambda_1e-16_ohm_m2": {"along a": 23.5, "along b": 16.9, "along c": 15.2, "mean": 17.9}, "mean_speed_1e5_m_s": 2.29, "ballistic_conductance_1e15_S_m2": {"(001)": 0.44, "(100)": 0.362, "(010)": 0.449, "(110)": 0.406, "(101)": 0.421, "(011)": 0.447, "(111)": 0.417}}, "HSE06": {"rho_lambda_1e-16_ohm_m2": {"along a": 26.0, "along b": 16.6, "along c": 15.3, "mean": 18.3}, "mean_speed_1e5_m_s": 2.79, "ballistic_conductance_1e15_S_m2": {"(001)": 0.435, "(100)": 0.337, "(010)": 0.452, "(110)": 0.404, "(101)": 0.408, "(011)": 0.444, "(111)": 0.412}}, "r²SCAN with spin–orbit coupling": {"rho_lambda_1e-16_ohm_m2": {"along a": 24.9, "along b": 17.4, "along c": 16.4, "mean": 18.9}, "mean_speed_1e5_m_s": 2.13, "ballistic_conductance_1e15_S_m2": {"(001)": 0.409, "(100)": 0.335, "(010)": 0.425, "(110)": 0.387, "(101)": 0.394, "(011)": 0.427, "(111)": 0.398}}}, "at_0_K": {"Hall_coefficient_1e-10_m3_C": {"r²SCAN": {"equal_mean_free_paths": {"field along a": -1.64, "field along b": 1.23, "field along c": -1.03, "mean": -0.477}, "equal_relaxation_times": {"field along a": -1.68, "field along b": -0.974, "field along c": -1.53, "mean": -1.39}}}, "largest_change_of_a_component_with_finer_meshes_and_sheets_in_r²SCAN": {"equal_mean_free_paths": {"1e-10_m3_C": 0.002, "percent_of_the_largest_component": 0.1}, "equal_relaxation_times": {"1e-10_m3_C": 0.003, "percent_of_the_largest_component": 0.2}}}, "copper_calculated_likewise": {"Hall_coefficient_at_295_K_1e-10_m3_C": {"with_the_phonons'_scattering": {"r²SCAN": -0.399, "PBEsol": -0.389, "RPBE": -0.477}, "equal_mean_free_paths": {"r²SCAN": -0.357, "PBEsol": -0.358, "LAK": -0.35, "HSE06": -0.375}, "equal_relaxation_times": {"r²SCAN": -0.452, "PBEsol": -0.453, "LAK": -0.444, "HSE06": -0.472}}, "transverse_magnetoresistance_at_100_T_nm_percent": {"r²SCAN": 0.027, "PBEsol": 0.027, "LAK": 0.027, "HSE06": 0.028}}, "structure_in_r²SCAN": {"conventional_cell": {"lengths_A": [6.2576, 3.8505, 7.2004], "angles_deg": [90.0, 90.0, 90.0]}, "primitive_vectors_A": [[6.2576, 0.0, 0.0], [0.0, 3.8505, 0.0], [0.0, 0.0, 7.2004]], "fractional_sites": [["Ti", 0.0228, 0.25, 0.18], ["Ti", 0.4772, 0.75, 0.68], ["Ti", 0.9772, 0.75, 0.82], ["Ti", 0.5228, 0.25, 0.32], ["Ir", 0.1559, 0.25, 0.5621], ["Ir", 0.3441, 0.75, 0.0621], ["Ir", 0.8441, 0.75, 0.4379], ["Ir", 0.6559, 0.25, 0.9379], ["Si", 0.2725, 0.25, 0.8765], ["Si", 0.2275, 0.75, 0.3765], ["Si", 0.7275, 0.75, 0.1235], ["Si", 0.7725, 0.25, 0.6235]]}, "notes_on_the_results": {"doubts": ["In HSE06 the program warned of a possible lower state, with a gap or unpaired spins, though true metals can get that warning too. None was searched for.", "For a field along at least one axis, the Hall coefficient's sign depends on the scattering.", "In r²SCAN its bands' parts of the mean Hall coefficient for equal paths nearly cancel, so unequal scattering could change even its sign."]}, "run_times": ["r²SCAN relaxation of the crystal, with a search for lower electronic states, in our DFT code (12 atoms): 339 s on 32 vCPUs (Intel Xeon).", "r²SCAN Fermi sheets at 295 K, with their orbits in a magnetic field, in our DFT code (12 atoms): 197 s on 16 vCPUs (AMD EPYC).", "r²SCAN Fermi sheets at 0 K, with their orbits in a magnetic field, in our DFT code, 2 runs (12 atoms): 58 to 105 s each on 16 vCPUs (AMD EPYC 9755, Intel Xeon).", "PBEsol Fermi sheets at 295 K, with their orbits in a magnetic field, in our DFT code (12 atoms): 178 s on 16 vCPUs (Intel Xeon).", "LAK Fermi sheets at 295 K, with their orbits in a magnetic field, in our DFT code (12 atoms): 247 s on 16 vCPUs (Intel Xeon).", "HSE06 Fermi sheets at 295 K, with their orbits in a magnetic field, in our DFT code (12 atoms): 166 s on 16 vCPUs (AMD EPYC).", "r²SCAN with spin–orbit coupling Fermi sheets at 295 K, with their orbits in a magnetic field, in our DFT code (12 atoms): 200 s on 16 vCPUs (AMD EPYC)."]}